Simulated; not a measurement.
{"formula": "Cs2RbSrBr5", "space_group": "Immm", "property": "effective masses", "method": {"name": "r²SCAN+rVV10 without spin–orbit coupling or phonons, as the bare bands' conductivity masses, averaged over each edge's carriers at 300 K", "program": "The DFT code and BoltzTraP2 26.3.1", "known_error": "In our tests against HSE06 with spin–orbit coupling, r²SCAN's mean masses were 8% off for the electrons of 12 semiconductors and 13% off for the holes of nine, which were mostly too light."}, "notes": ["A carrier's mass is the harmonic mean over directions.", "The distance to the next band is the least at one k-point, among the states within 0.1 eV of the edge.", "Values are capped at 50 mₑ. A heavier mass is only rough, and the interpolation's noise can make it far too light.", "The remaining notes are on the crystal's structure and ground state.", "The gap of a halide in r²SCAN+rVV10 is typically 25 to 35% too narrow, by our tests."], "values": {"electron_mass_mₑ": 0.44, "electron_masses_by_direction_mₑ": {"along a": 0.41, "along c": 0.45, "along b": 0.46}, "electron_density_of_states_mass_mₑ": 0.43, "effective_density_of_conduction_states_at_300_K_per_cm3": 7.1e+18, "conduction_bottom_at": "Γ", "distance_to_the_next_conduction_band_eV": 1.12, "hole_mass_mₑ": 1.9, "hole_masses_by_direction_mₑ": {"along b": 0.64, "along a": 34, "along c": "over 50"}, "hole_density_of_states_mass_mₑ": 7.0, "effective_density_of_valence_states_at_300_K_per_cm3": 4.6e+20, "valence_top_at": "Γ", "distance_to_the_next_valence_band_eV": 0.0}, "structure": {"cell": {"a": 5.738, "b": 8.081, "c": 17.344}, "sites": [["Cs", "4i", 0, 0, 0.2949], ["Rb", "2b", 0, 0.5, 0.5], ["Sr", "2d", 0.5, 0, 0.5], ["Br", "2c", 0.5, 0.5, 0], ["Br", "8l", 0, 0.2427, 0.1252]], "relaxed_in": "r²SCAN+rVV10", "starting_structure": "a calculated one from the Alexandria database"}, "ground_state": {"method": "r²SCAN+rVV10", "program": "dft", "energy_above_hull_meV_per_atom": 87, "magnetic_order": "none"}, "notes_on_the_results": {"notes": ["Holes, whose edge lies at Γ: 0.64 mₑ along b, 34.1 along a and 97 along c, with a harmonic mean of 1.88. Their density-of-states mass, with all bands and valleys, is 6.97 mₑ. At the edge's own wavevector, the next band lies 0.02 eV lower. Among the states within 0.1 eV of the edge, that vertical distance falls to zero."]}, "run_times": {"this_property": ["r²SCAN+rVV10 single point with band energies, 2 runs (9 atoms, 24 k-points): 8 s (bands at 4 k-points) and 10 s (bands at 30 k-points) on 4 vCPUs (Intel Xeon).", "r²SCAN+rVV10 single point with band energies, 4 runs (9 atoms, 24 k-points): from 10 s (bands at 178 k-points) to 12 s (bands at 320 k-points) on 16 vCPUs, summing to 44 s.", "BoltzTraP2, band interpolation and Boltzmann transport (9 atoms, 4 bands, 431 irreducible k-points): 13 s on 4 vCPUs (Intel Xeon).", "Together these used 14 vCPU-minutes."]}}